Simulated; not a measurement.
{"formula": "KGaCl4", "space_group": "Pnna", "property": "band gap", "method": {"name": "HSE06, without phonons or spin–orbit coupling, but for the values that name the coupling", "program": "dft", "known_error": "In our tests on ten ionic halides to which it gave 4 to 6 eV, HSE06 was 1.1 to 2.6 eV narrower than the measured band gap."}, "caution": "The crystal's structure or ground state is in some doubt; see the notes after the results.", "structure": {"cell": {"a": 7.262, "b": 9.621, "c": 9.531}, "sites": [["K", "4d", 0.1804, 0.25, 0.25], ["Ga", "4c", 0.25, 0, 0.6832], ["Cl", "8e", 0.0121, 0.0454, 0.8164], ["Cl", "8e", 0.1663, 0.6768, 0.9459]], "relaxed_in": "r²SCAN+rVV10", "starting_structure": "a measured one from the Crystallography Open Database"}, "values": {"band_gap_eV": 5.95, "gap_type": "direct", "valence_top_at": "Γ", "conduction_bottom_at": "Γ", "least_direct_gap_eV": 5.95, "band_gap_with_spin_orbit_eV": 5.95}, "ground_state": {"method": "r²SCAN+rVV10", "program": "dft", "energy_above_hull_meV_per_atom": 0, "band_gap_eV": 5.03, "magnetic_order": "none"}, "notes_on_the_results": {"notes": ["Spin–orbit coupling doesn't change the gap in r²SCAN on this structure, and so is taken not to change HSE06's.", "The remaining notes are on the crystal's structure and ground state.", "Its volume ends 5% smaller than in the measured structure from which it began, which is beyond the usual error.", "The crystal's relaxation began in space group P2_1/c with 24 atoms in the primitive cell, and ended within 0.03 Å of the higher symmetry of space group Pnna."]}, "run_times": {"this_property": ["HSE06 single point with band energies (24 atoms, 12 k-points, bands at 6 k-points): 35 s on 32 vCPUs (AMD EPYC).", "r²SCAN single point (24 atoms, 16 k-points): 26 s on 4 vCPUs (AMD EPYC).", "r²SCAN single point (24 atoms, 60 k-points): 14 s on 16 vCPUs (AMD EPYC).", "r²SCAN single point with band energies (24 atoms, 16 k-points, bands at 59 k-points): 18 s on 16 vCPUs (AMD EPYC).", "r²SCAN single point with band energies (24 atoms, 16 k-points, bands at 5 k-points): 23 s on 4 vCPUs (AMD EPYC).", "r²SCAN+SOC single point with band energies (24 atoms, 16 k-points, with a search for the band edges over many further k-points): 33 s on 16 vCPUs (AMD EPYC).", "Together these used 39 vCPU-minutes.", "Of these, the runs added for a study of the band edges with spin–orbit coupling (methods run: r²SCAN, r²SCAN+SOC) used 21 vCPU-minutes.", "A calculation may also rest on runs that weren't added for it."]}}